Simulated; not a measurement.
{"formula": "Sr2BiV3O11", "space_group": "P-1", "property": "point defect", "of": {"defect": "Sn on Bi's site"}, "method": {"name": "r²SCAN supercell at one k-point, searched from several starting structures in PBEsol, relaxed in VASP, given its energies by single points in our DFT code, corrected for its size, and set against HSE06's band edges", "program": "VASP 6.6.1 for the supercells' structures, with our DFT code for their energies, our DFT code for the band edges and the permittivity, and pydefect 0.10.1 for the correction", "known_error": "Twenty donors' levels were 0.15 eV from measured ones on average, but the seven deeper than 0.1 eV were 0.4 off and the worst 1.4; formation energies were 0.5 eV off for Schottky and Frenkel pairs, nearly all in halides, and a like calculation of neutral oxygen vacancies was 0.8 eV off. All those tests but the oxygen vacancies' had VASP's energies for the supercells, and not our DFT code's. The cells weren't relaxed again in our DFT code, which would usually change the energies only slightly."}, "notes": ["Charges from +1 to −1 were calculated, in a supercell of 68 atoms whose images lie 9.7 Å apart. There, at one mean-value k-point, away from Γ, VASP relaxed nine defect structures with PBEsol, and then, with r²SCAN, the best at each charge that the defect held. A relaxation stops, often at its first step in the second functional, once it is predicted to gain under 4 meV more in the first or 8 meV in the second, and that gain is counted. One that runs out of steps may have up to 50 meV left. The size correction (after Kumagai and Oba) uses a static permittivity of 12.8 to 20.0 by axis.", "Only the nearest neighbours are listed, so longer bonds may be left out. In such a compound of Bi and V, HSE06's gap may be too wide as well as too narrow, and the levels' depths err with it. The edges' error also passes into the formation energies of charged states, and of those with a shallow or localised carrier."], "caution": "Some of these results are doubtful; see the notes after them.", "values": {"host_band_gap_eV": 4.05, "stable_charges": [1], "further_charges_may_be_stable": true, "transition_levels": [], "formation_energy_with_fermi_level_at_valence_band_top_eV": {"+1": -2.16}, "formation_energy_with_fermi_level_in_mid_gap_eV": -0.14, "growth_for_these_energies": {"favours_the_defect": "most", "chemical_potentials_from_elements_at_0_K_eV": {"Sn": -0.84, "Bi": 0.0}, "in_equilibrium_with": ["solid SnO₂ from the Materials Project", "solid Sr₂V₃O₉ from the Materials Project"]}}, "structure": {"cell": {"a": 6.984, "b": 7.009, "c": 10.225, "alpha": 98.87, "beta": 95.76, "gamma": 92.54}, "sites": [["Sr", "2i", 0.147, 0.2543, 0.4761], ["Sr", "2i", 0.1583, 0.6079, 0.8646], ["Bi", "2i", 0.3468, 0.076, 0.1406], ["V", "2i", 0.1392, 0.1114, 0.8351], ["V", "2i", 0.3423, 0.7634, 0.5391], ["V", "2i", 0.3683, 0.5769, 0.237], ["O", "2i", 0.0451, 0.0578, 0.2327], ["O", "2i", 0.084, 0.2584, 0.9726], ["O", "2i", 0.1634, 0.4655, 0.2633], ["O", "2i", 0.1861, 0.9139, 0.489], ["O", "2i", 0.2002, 0.2576, 0.7301], ["O", "2i", 0.1998, 0.6041, 0.5986], ["O", "2i", 0.3276, 0.7493, 0.1375], ["O", "2i", 0.3285, 0.9719, 0.8927], ["O", "2i", 0.4686, 0.1264, 0.3506], ["O", "2i", 0.4734, 0.6596, 0.4055], ["O", "2i", 0.4926, 0.4026, 0.1561]], "relaxed_in": "r²SCAN", "starting_structure": "a calculated one from the Materials Project"}, "ground_state": {"method": "r²SCAN", "program": "our DFT code", "energy_above_hull_meV_per_atom": 0, "magnetic_order": "none"}, "notes_on_the_results": {"notes": ["Aligned by the mean electrostatic potential, HSE06's valence-band top lies 0.52 eV below r²SCAN's, and its conduction-band bottom 0.50 eV above r²SCAN's, whose gap is 3.03 eV with the supercell's settings. These values leave out spin–orbit coupling, which narrows the ground state's gap by 0.09 eV. Unless it is said below, a deep level stays put while those edges move, so its depth changes by that edge's shift.", "The formation energies and levels are from single points in our DFT code with r²SCAN, at the same k-point, on the structures that VASP relaxed: the perfect cell's and the defect's at charges of +1, 0 and −1, and also as the trapped electron distorts it. The elements' energies are our DFT code's too, as the chemical potentials are. The structures, the spins and the orbitals that decide which states count are VASP's. So are r²SCAN's own gap and band edges above.", "At a charge of −1, it has 6 O at 2.19 to 2.61 Å, where Bi had 6 O at 2.20 to 2.52 Å. At a charge of +1, it has 6 O at 2.03 to 2.12 Å, where Bi had 6 O at 2.20 to 2.52 Å, and lies 0.3 Å off the site.", "These further numbers aren't settled. The distortion that traps the electron costs 0.97 eV, so that its light would peak at 2.09 eV.", "At a charge of −1, but for the move of the conduction-band bottom to HSE06's, electrons are bound hardly more deeply than in the perfect crystal, if at all, and may lie on the host. So that charge isn't counted. Whether a charge more negative than +1 is stable isn't known, since that turns on an energy that this method can't give.", "These numbers aren't settled, and are only for information. With the Fermi level at the valence-band top, the formation energy came out at 0.90 eV at a charge of 0 and 3.86 eV at −1. Counted from the valence-band top, the runs put the level (+1/−1) at 3.01 eV.", "O₂ is taken as no richer than at 1000 K and 1 bar, and all else is at 0 K. With the Fermi level less than 2.16 eV above the valence-band top its energy is below zero, so it would form until it had pushed the Fermi level back.", "The remaining notes are on the crystal's structure and ground state.", "Without spin–orbit coupling, a wide gap in r²SCAN of an oxide of Bi is typically within about 10% of the measured edge of absorption."]}, "run_times": {"this_property": ["Our DFT code, r²SCAN single point (34 atoms, 24 k-points): 10 s on 16 vCPUs (AMD EPYC).", "Our DFT code, HSE06 single point with band energies (34 atoms, 12 k-points, bands at 2 k-points): 3.6 min on 16 vCPUs (AMD EPYC).", "Our DFT code, r²SCAN single point with band energies (34 atoms, 40 k-points, bands at 4 k-points): 15 s on 16 vCPUs (AMD EPYC).", "Our DFT code, r²SCAN DFPT Γ-point phonons, permittivity and Born charges with their ground state (34 atoms, 24 k-points, further k-points of its own for the field's response): 2.3 min on 16 vCPUs (Intel Xeon).", "pydefect, finite-size charge corrections, 17 runs: 2 to 5 s each on 4 vCPUs, summing to 53 s.", "Our DFT code, r²SCAN single point, 5 runs (68 atoms, 1 k-point): from 14 s to 3.0 min (spin-polarised) on 4 vCPUs (Intel Xeon), summing to 7.6 min.", "Our DFT code, r²SCAN single point with band energies (34 atoms, 40 k-points, bands at 12 k-points): 90 s on 4 vCPUs (Intel Xeon).", "Its runs, timed or not, include those on the perfect crystal, and any on an element, but not those behind its hull of competing phases."]}}